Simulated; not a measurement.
{"formula": "SrAu3In3", "space_group": "Pmmn", "property": "orbital make-up of the electronic states", "method": {"name": "r²SCAN, with Löwdin's projections of the states", "program": "our DFT code", "known_error": "In our tests on 61 crystals, our DFT code and VASP agreed within 0.05 eV on a centre and 1 point on a share nine times in ten, but another choice of orbitals often changes a share by 10 to 60% of itself, and typically moves a centre by 0.1 eV, or by 0.3 for an early metal's d and 0.7 for a metal's p."}, "notes": ["Our DFT code projects the states on free atoms' orbitals, made orthogonal by Löwdin's method, and our own script averages over energy, so counts and shares are approximate.", "A shell's centre is the mean energy of the middle 80% of its filled states, over all its element's atoms, and its marks are the means around their 10% and 90% points. Its count includes its share of the bonds, so a formally empty shell has one too.", "Energies are from the Fermi level, and states are counted down to −12 eV, or −17 for In 5s and In 5p. A shell may have gaps between its marks, so its centre is a mean and needn't be a level. Weight in a distant band can pull a mark far out, and the centre too.", "Densities of states are of both spins, and are converged to about 5%, except beside narrow peaks and in dips. Those at the Fermi level are averaged over about 0.1 eV, so beside a steep edge they take in its tail.", "The rest of the states lies in shells that aren't named, such as most elements' outer s, or in no orbital, as between the atoms. Most metals' empty p shells aren't projected on, so their neighbours' counts and shares take in part of that weight.", "The empty d shell of Sr is projected on for the shares, and not for the counts.", "The d shell of Sr is wide enough to take in part of the neighbours' states, so its weight at the Fermi level can be too high.", "These states are calculated without spin–orbit coupling, which would split Au 5d and In 5p."], "values": {"filled_shells": {"Au 5d": {"electrons_per_atom": 9.7, "centre_eV": -4.85, "lower_mark_eV": -5.9, "upper_mark_eV": -3.6}, "In 5s": {"electrons_per_atom": 1.3, "centre_eV": -5.52, "lower_mark_eV": -8.6, "upper_mark_eV": -1.2}, "In 5p": {"electrons_per_atom": 2.3, "centre_eV": -3.24, "lower_mark_eV": -7.1, "upper_mark_eV": -0.5}}, "states_at_the_fermi_level_per_eV_per_atom": 0.34, "mean_states_per_eV_per_atom_in_ranges_from_the_fermi_level": {"−1.5 to 0 eV": 0.38, "−0.3 to 0 eV": 0.35, "0 to 0.3 eV": 0.31, "0 to 1.5 eV": 0.3}, "shares_at_the_fermi_level_percent": {"In 5p": 50, "Sr 4d": 14, "In 5s": 12, "Au 5d": 9, "the rest": 15}, "states_at_the_fermi_level_per_eV_per_atom_of_its_element": {"Sr 4d": 0.33, "Au 5d": 0.073, "In 5s": 0.091, "In 5p": 0.39}}, "structure": {"origin_choice": 2, "cell": {"a": 4.57, "b": 7.838, "c": 9.171}, "sites": [["Sr", "2a", 0.25, 0.25, 0.2275], ["Au", "2b", 0.25, 0.75, 0.4517], ["Au", "4e", 0.25, 0.0202, 0.91], ["In", "2b", 0.25, 0.75, 0.131], ["In", "4e", 0.25, 0.053, 0.6145]], "relaxed_in": "r²SCAN", "starting_structure": "a calculated one from the Materials Project"}, "ground_state": {"method": "r²SCAN", "program": "our DFT code", "energy_above_hull_meV_per_atom": 0, "magnetic_order": "none"}, "notes_on_the_results": {"notes": ["Within 1.5 eV of the Fermi level the density of states, per eV and atom and averaged over about 0.1 eV, is highest (0.42) at −0.55 eV. Within 1.5 eV of the Fermi level it is lowest (0.27) at +1.45 eV."]}, "run_times": {"this_property": ["Our DFT code, r²SCAN single point with density of states, 2 runs (14 atoms, 160 k-points, 945-point k-mesh for the density of states): 36 to 45 s each on 16 vCPUs (AMD EPYC).", "Of these, the runs added for the analysis of the shells (methods run: r²SCAN) used 12 vCPU-minutes.", "Of these, the runs added for the analysis of the Fermi level (methods run: r²SCAN) used 9.6 vCPU-minutes.", "A calculation may also rest on runs that weren't added for it."]}}